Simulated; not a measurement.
{"material": "Al", "structure_type": "fcc", "space_group": "Fm-3m (225)", "method": "Plane-wave PAW DFT, on a perfect, fully ordered crystal. r²SCAN, PBEsol and RPBE each relaxed it at 0 K within its space group, and searched its primitive cell for a lower electronic or magnetic state. Each keeps its own lattice. The main method is r²SCAN, whose lattice and moments any further method takes, with no such search. Spin–orbit coupling is left out unless it's named. The linearised Boltzmann equation was solved with harmonic phonons and their couplings from density-functional perturbation theory. It leaves out thermal expansion, anharmonicity, defects, and scattering by other electrons or by spins. A mean resistivity is that of the mean conductivity. A mean free path is the Fermi surface's ρλ over the resistivity, unless it's weighted by the current.", "lab_check": "This method passed its lab check on elemental metals. At room temperature the main method differed from the measured phonon-limited resistivities of 7 nonmagnetic cubic metals by 8% on average (6 too low), and gave no value for one hexagonal one. In the one magnet, whose scattering by spins it leaves out, it was 55% too low. It differed from less certain values for Ru by 13% on average (all too low).", "conventional_cell_by_method": {"r²SCAN": {"a_A": 3.9947}, "PBEsol": {"a_A": 4.0147}, "RPBE": {"a_A": 4.0656}}, "primitive_cell_in_r²SCAN": {"vectors_A": [[0.0, 1.9973, 1.9973], [1.9973, 0.0, 1.9973], [1.9973, 1.9973, 0.0]], "fractional_sites": [["Al", 0.0, 0.0, 0.0]]}, "by_method": {"r²SCAN": {"resistivity_uohm_cm": {"295 K": 2.15, "373 K": 2.83, "673 K": 5.29}, "at_295_K": {"mean_free_path_nm": 24.7, "current_weighted_mean_free_path_nm": 27.0}, "on_the_0_K_Fermi_surface": {"electron_phonon_coupling": 0.393, "transport_coupling": 0.323, "log_mean_phonon_meV": 26.7, "squared_plasma_energy_eV2": 153.0}}, "PBEsol": {"resistivity_uohm_cm": {"295 K": 2.34, "373 K": 3.07, "673 K": 5.75}, "at_295_K": {"mean_free_path_nm": 21.5, "current_weighted_mean_free_path_nm": 22.9}, "on_the_0_K_Fermi_surface": {"electron_phonon_coupling": 0.419, "transport_coupling": 0.341, "log_mean_phonon_meV": 24.8, "squared_plasma_energy_eV2": 155.0}}, "RPBE": {"resistivity_uohm_cm": {"295 K": 2.54, "373 K": 3.32, "673 K": 6.2}, "at_295_K": {"mean_free_path_nm": 20.0, "current_weighted_mean_free_path_nm": 21.3}, "on_the_0_K_Fermi_surface": {"electron_phonon_coupling": 0.443, "transport_coupling": 0.362, "log_mean_phonon_meV": 23.8, "squared_plasma_energy_eV2": 153.0}}}, "mean_resistivity_at_295_K": {"range_across_methods_as_percent_of_their_mean": 17.0, "over_copper's_in_the_same_functional": {"r²SCAN": 1.29, "PBEsol": 1.44, "RPBE": 1.36}}, "convergence_in_r²SCAN_at_295_K": {"meshes": {"electrons": [24, 24, 24], "phonons": [6, 6, 6], "scattering": [24, 24, 24]}, "compared_with": {"electrons": [36, 36, 36], "phonons": [9, 9, 9], "scattering": [34, 34, 34]}, "largest_change_of_the_resistivity_along_an_axis_percent": 0.2}, "run_times": ["r²SCAN relaxation of the crystal, with a search for lower electronic states, in the DFT code (1 atoms): 12 s on 16 vCPUs (AMD EPYC).", "PBEsol relaxation of the crystal, with a search for lower electronic states, in the DFT code (1 atoms): 6 s on 32 vCPUs (AMD EPYC).", "RPBE relaxation of the crystal, with a search for lower electronic states, in the DFT code (1 atoms): 7 s on 32 vCPUs (AMD EPYC).", "r²SCAN phonons and phonon-limited resistivity, in the DFT code, 3 runs (1 atoms): 56 to 331 s each on 32 vCPUs (AMD EPYC).", "PBEsol phonons and phonon-limited resistivity, in the DFT code, 2 runs (1 atoms): 40 to 48 s each on 32 vCPUs (AMD EPYC).", "RPBE phonons and phonon-limited resistivity, in the DFT code, 2 runs (1 atoms): 41 to 60 s each on 32 vCPUs (AMD EPYC)."]}